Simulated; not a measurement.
{"formula": "CoMn3O8", "space_group": "R-3m", "property": "refractive index and optical absorption", "method": {"name": "r²SCAN+U by independent particles, moved to HSE06's gap, without excitons, local fields, phonons or spin–orbit coupling", "program": "dft", "known_error": "We have no test on magnets, and in our tests on 54 other crystals with direct gaps over 1.2 eV, it missed the refractive index measured below the gap by 3% on average."}, "notes": ["In a magnet one shift for all transitions is crude, and those within an ion's own shell, which colour many such crystals, are missing.", "The onsets share the error of HSE06's gap. In our tests on 44 magnetic insulators of 3d metals, HSE06 missed the measured gap, mostly an edge of absorption, by 0.7 eV on average, and was usually too wide.", "The remaining notes are on the crystal's structure and ground state.", "In our tests on oxides, the gap in r²SCAN with a U missed measured ones by 0.5 eV on average, and was about as often too wide as too narrow.", "r²SCAN+U can choose the wrong magnetic order, or give one to a crystal that really has none."], "values": {"refractive_index_at_long_wavelengths": 2.56, "electronic_permittivity": 6.58, "refractive_index_at_589_nm": 2.79, "refractive_index_at_589_nm_by_polarisation": {"across c": 2.74, "along c": 2.89}, "birefringence_at_long_wavelengths": 0.073, "birefringence_at_589_nm": 0.148, "abbe_number": null, "onset_of_direct_absorption_at_1_per_μm_eV": 2.7, "onset_above_band_gap_eV": 0.05, "onset_of_direct_absorption_at_10_per_μm_eV": 3.04, "direct_absorption_at_589_nm_per_μm": 0, "efficiency_of_an_ideal_solar_cell_0.5_μm_thick_by_direct_absorption_percent": 8.4}, "structure": {"cell": {"a": 5.716, "c": 13.692}, "sites": [["Co", "3a", 0, 0, 0], ["Mn", "9d", 0.5, 0, 0.5], ["O", "6c", 0, 0, 0.2367], ["O", "18h", 0.1468, 0.8532, 0.0869]], "relaxed_in": "r²SCAN+U (U = 2.3 eV on Co and 1.7 eV on Mn)", "starting_structure": "a calculated one from the Alexandria database"}, "ground_state": {"method": "r²SCAN+U", "program": "dft", "energy_above_hull_meV_per_atom": 117, "magnetic_order": "ferromagnetic"}, "notes_on_the_results": {"notes": ["Every transition is moved up by 0.96 eV, which makes the least direct gap 2.70 eV, as in HSE06. The band gap in HSE06 is 2.65 eV, and without a phonon or the flip of a spin nothing is absorbed between the two.", "The transition across r²SCAN+U's least direct gap, at Γ, is weak: its Kane energy 2|p|²/m is 0.24 eV, as a mean over polarisations (0.00 across c and 0.71 along c). The first transition at that point whose mean Kane energy is 1 eV or more lies 1.71 eV higher.", "Some polarisation reaches 1 per μm at 2.70 eV, and at 2.88 eV all of them do, a spread of 0.18 eV. By axis, it is first reached at 2.88 eV across c and 2.70 eV along c.", "Up to 10 eV, the mean ε₂, smoothed by 0.1 eV, has a peak of 11 at 4.5 eV.", "The mean index rises by 0.2508 from 656 to 486 nm, for an Abbe number of 7.2, which doesn't count, since the crystal absorbs at or near those wavelengths.", "Sunlight (AM1.5G) offers 4.5 mA/cm² above the band gap of 2.65 eV, of which a film 500 nm thick on a mirror, with no reflection at its front, absorbs 3.9. With only the radiative loss of a perfect absorber with that gap, a film's efficiency would be 8.4%.", "The remaining notes are on the crystal's structure and ground state.", "Another structure of this formula, one from the Materials Project in space group R-3m too but with its atoms arranged differently, lies 25 meV per atom below the crystal."]}, "run_times": {"this_property": ["HSE06 single point with band energies (12 atoms, 4×4×4 k-mesh, bands at 2 k-points, spin-polarised): 30 s on 16 vCPUs (AMD EPYC).", "r²SCAN+U single point with independent-particle optics (12 atoms, 400 k-points, 112 bands, k·p interpolation between the k-points, spin-polarised): 1.7 min on 4 vCPUs (AMD EPYC).", "r²SCAN+U single point with independent-particle optics (12 atoms, 400 k-points, 1 k-point for the optics, 37 empty bands, spin-polarised): 65 s on 4 vCPUs (AMD EPYC).", "Together these used 19 vCPU-minutes."]}}